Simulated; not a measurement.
{"formula": "Tl3VSe4", "space_group": "I-43m", "property": "Seebeck coefficient against doping and temperature", "of": {"carriers": "electrons"}, "method": {"name": "Boltzmann equation at a constant relaxation time, on r²SCAN's bands with spin–orbit coupling and without rVV10", "program": "The DFT code and BoltzTraP2 26.3.1", "known_error": "In our only tests with gaps over 1 eV in r²SCAN, on three oxides and TiCoSb, whose gaps reach 2.2 eV, it fell short of all 14 measured coefficients, typically by a third."}, "notes": ["BoltzTraP2 interpolated the bands from 148 k-points that symmetry leaves distinct, and misses further points near the edges by about 1 meV.", "Each mass is that of one parabolic band with as many electrons and the same conductivity or Seebeck coefficient.", "While one sign of carrier conducts, the coefficient depends on how the relaxation time changes with energy, and not on its length. The second set of values has scattering in proportion to the density of states, which in doped crystals missed measurements by more, nearly always falling short, and sometimes had the wrong sign.", "Doping only moves the Fermi level in the static crystal's bands, which is crude at 10²¹ per cm³. Phonon drag and polarons are left out, and whether the crystal can be so doped or so heated isn't calculated.", "The remaining notes are on the crystal's structure and ground state.", "The gap in r²SCAN+rVV10 is typically 20 to 30% too narrow, by our tests."], "caution": "Some of these results are doubtful; see the notes after them.", "values": {"net_doping_per_cm3": [1e+18, 1e+19, 1e+20, 1e+21], "seebeck_coefficient_microvolt_per_K": {"300 K": [-720, -522, -326, -145], "600 K": [-792, -594, -396, -200], "900 K": [-822, -626, -428, -230]}, "seebeck_coefficient_with_scattering_by_density_of_states_microvolt_per_K": {"300 K": [-654, -457, -263, -107], "600 K": [-765, -566, -370, -186], "900 K": [-814, -618, -421, -228]}, "conductivity_over_relaxation_time_1e18_per_ohm_m_s": {"300 K": [0.013, 0.13, 1.3, 12], "600 K": [0.01, 0.1, 1.0, 9.5], "900 K": [0.0086, 0.086, 0.86, 8.2]}, "undoped_seebeck_coefficient_microvolt_per_K": {"900 K": 308}, "undoped_seebeck_coefficient_with_scattering_by_density_of_states_microvolt_per_K": {"900 K": 349}, "undoped_conductivity_over_relaxation_time_1e18_per_ohm_m_s": {"900 K": 0.00066}, "undoped_carriers_of_each_sign_per_cm3": {"900 K": 2.8e+16}, "fermi_level_above_the_conduction_band_bottom_eV": {"300 K": [-0.15, -0.09, -0.03, 0.04], "600 K": [-0.37, -0.25, -0.13, 0.0], "900 K": [-0.6, -0.42, -0.24, -0.05]}, "conductivity_mass_in_electron_masses": {"300 K": [2.1, 2.1, 2.1, 2.4], "600 K": [2.8, 2.8, 2.8, 3.0], "900 K": [3.3, 3.3, 3.3, 3.5]}, "seebeck_mass_in_electron_masses": {"300 K": [5.8, 5.8, 5.8, 5.8], "600 K": [5.1, 5.1, 5.0, 4.8], "900 K": [4.3, 4.3, 4.3, 4.1]}, "highest_power_factor_over_relaxation_time_1e10_W_per_m_K2_s": {"300 K": 25, "600 K": 38, "900 K": 43}, "doping_at_that_power_factor_per_cm3": {"300 K": 8e+20, "600 K": 1e+21, "900 K": 1e+21}, "seebeck_coefficient_at_that_power_factor_microvolt_per_K": {"300 K": -164, "600 K": -200, "900 K": -230}, "gap_of_these_bands_eV": 1.74}, "structure": {"cell": {"a": 7.729}, "sites": [["Tl", "6b", 0, 0.5, 0.5], ["V", "2a", 0, 0, 0], ["Se", "8c", 0.1703, 0.1703, 0.1703]], "relaxed_in": "r²SCAN+rVV10", "starting_structure": "a calculated one from the Materials Project"}, "ground_state": {"method": "r²SCAN+rVV10", "program": "dft", "energy_above_hull_meV_per_atom": 0, "magnetic_order": "none"}, "notes_on_the_results": {"notes": ["The bands have a gap of 1.74 eV, against a gap of 1.77 eV without spin–orbit coupling.", "Within 0.3 eV of their bottom, the conduction bands have minima at N (6 valleys), at P (2 valleys, 0.10 eV higher), at H (one valley, 0.17 eV higher) and at N (6 valleys, 0.20 eV higher). Valleys with a barrier of under 15 meV between them count as one.", "The undoped values hang on the gap, and the coefficient above all on the assumption that electrons and holes have the same relaxation time. At 900 K they hold only for a perfect crystal, since a real one's defects can outnumber so few carriers. At 900 K the coefficient can be tens of μV/K off, since the sums count no state over 18 kT from the Fermi level. At 300 and 600 K the gap is too wide for the sums to give them.", "The highest power factor is sought among the dopings of 10¹⁷ to 10²¹ per cm³ that give the coefficient the carriers' own sign, and leave the Fermi level within 0.5 eV of the gap. At 600 and 900 K it is still rising at one of those limits."]}, "run_times": {"this_property": ["r²SCAN single point, 2 runs (8 atoms): 6 s (4×4×4 k-mesh) and 10 s (6×6×6 k-mesh) on 4 vCPUs (AMD EPYC).", "r²SCAN single point with band energies, 2 runs (8 atoms, 4×4×4 k-mesh): 10 s (bands at 19 k-points) and 11 s (bands at 7 k-points) on 4 vCPUs (AMD EPYC).", "r²SCAN+SOC single point with band energies, 3 runs (8 atoms, 4×4×4 k-mesh): from 9 s (bands at 16 k-points) to 33 s (bands at 80 k-points) on 16 vCPUs (Intel Xeon), summing to 70 s.", "BoltzTraP2, band interpolation and Boltzmann transport (8 atoms, 24 bands, 148 irreducible k-points): 9 s on 4 vCPUs (Intel Xeon).", "BoltzTraP2, band interpolation and search for valleys (8 atoms, 24 bands, 148 irreducible k-points): 3 s on 4 vCPUs (Intel Xeon).", "Together these used 22 vCPU-minutes."]}}